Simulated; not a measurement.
{"formula": "NaMn2AsO6", "space_group": "R3", "property": "refractive index and optical absorption", "method": {"name": "r²SCAN+U by independent particles, moved to HSE06's gap, without excitons, local fields, phonons or spin–orbit coupling", "program": "dft", "known_error": "We have no test on magnets, and in our tests on 54 other crystals with direct gaps over 1.2 eV, it missed the refractive index measured below the gap by 3% on average."}, "notes": ["In a magnet one shift for all transitions is crude, and those within an ion's own shell, which colour many such crystals, are missing.", "The onsets share the error of HSE06's gap. In our tests on 44 magnetic insulators of 3d metals, HSE06 missed the measured gap, mostly an edge of absorption, by 0.7 eV on average, and was usually too wide.", "Coordinates of k are in the reciprocal axes of the conventional cell.", "The remaining notes are on the crystal's structure and ground state.", "In our tests on oxides, the gap in r²SCAN with a U missed measured ones by 0.5 eV on average, and was about as often too wide as too narrow.", "r²SCAN+U can choose the wrong magnetic order, or give one to a crystal that really has none."], "structure": {"cell": {"a": 4.999, "c": 14.662}, "sites": [["Na", "3a", 0, 0, 0], ["Mn", "3a", 0, 0, 0.2017], ["Mn", "3a", 0, 0, 0.7214], ["As", "3a", 0, 0, 0.5235], ["O", "9b", 0.0366, 0.3388, 0.1248], ["O", "9b", 0.0714, 0.7182, 0.2681]], "relaxed_in": "r²SCAN+U (U = 1.7 eV on Mn)", "starting_structure": "a calculated one from the Alexandria database"}, "values": {"refractive_index_at_long_wavelengths": 2.27, "electronic_permittivity": 5.16, "refractive_index_at_589_nm": 2.66, "refractive_index_at_589_nm_by_polarisation": {"across c": 2.73, "along c": 2.53}, "birefringence_at_long_wavelengths": 0.112, "birefringence_at_589_nm": 0.195, "abbe_number": null, "onset_of_direct_absorption_at_1_per_μm_eV": 2.29, "onset_above_band_gap_eV": 0.12, "onset_of_direct_absorption_at_10_per_μm_eV": 2.32, "direct_absorption_at_589_nm_per_μm": 0, "efficiency_of_an_ideal_solar_cell_0.5_μm_thick_by_direct_absorption_percent": 15.6}, "ground_state": {"method": "r²SCAN+U", "program": "dft", "energy_above_hull_meV_per_atom": 45, "magnetic_order": "ferromagnetic"}, "notes_on_the_results": {"notes": ["Every transition is moved up by 0.92 eV, which makes the least direct gap 2.29 eV, as in HSE06. The band gap in HSE06 is 2.17 eV, and without phonons nothing is absorbed between the two.", "The transition across r²SCAN+U's least direct gap, at a point near k = (0.57, −0.15, 0.38), is weak: its Kane energy 2|p|²/m is 0.40 eV, as a mean over polarisations (0.42 across c and 0.36 along c). No transition at that point up to 3.0 eV higher has a mean Kane energy of 1 eV. But absorption is strong just above that gap, so the transition across the least direct gap doesn't describe the edge.", "Up to 9 eV, the mean ε₂, smoothed by 0.1 eV, has 5 peaks, of which the lowest in energy and the most prominent are 5.1 at 3.0 eV, 2.4 at 4.4 eV, 4.1 at 5.5 eV and 4.2 at 6.4 eV.", "The mean index rises by 0.1344 from 656 to 486 nm, for an Abbe number of 12.4, which doesn't count, since the crystal absorbs at or near those wavelengths.", "Sunlight (AM1.5G) offers 11.2 mA/cm² above the band gap of 2.17 eV, of which a film 500 nm thick on a mirror, with no reflection at its front, absorbs 9.1 by direct transitions. With only the radiative loss of a perfect absorber with that gap, a film's efficiency would be 15.6%.", "The remaining notes are on the crystal's structure and ground state.", "The gap depends on the magnetic order: on the k-points of the final runs in r²SCAN+U, an order with opposed spins at +0.6 meV per Mn has a gap about 0.4 eV wider than the given order's."]}, "run_times": {"this_property": ["HSE06 single point with band energies (10 atoms, 81 k-points, bands at 6 k-points, spin-polarised): 41 s on 16 vCPUs (AMD EPYC).", "r²SCAN+U single point with independent-particle optics (10 atoms, 8×8×8 k-mesh, 85 bands, k·p interpolation between the k-points, spin-polarised): 72 s on 16 vCPUs (Intel Xeon).", "r²SCAN+U single point with independent-particle optics (10 atoms, 8×8×8 k-mesh, 1 k-point for the optics, 23 empty bands, spin-polarised): 50 s on 16 vCPUs (Intel Xeon).", "Together these used 43 vCPU-minutes."]}}